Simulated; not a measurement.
{"formula": "Sr2Au2Sn3", "space_group": "Cmcm", "property": "optical response and colour of a metal", "method": {"name": "r²SCAN", "program": "dft", "known_error": "In our tests on 21 metals, its reflectance near 633 nm missed the measured one by 4 percentage points in the median, but by 19 to 28 in copper, TiN and AuAl₂, and in an earlier test by 38 in VN."}, "notes": ["The spectrum is that of independent particles, without local fields or spin–orbit coupling. The free electrons' damping isn't calculated, but taken as 0.1 eV. The transitions between bands are smeared by 0.1 eV, and their lifetimes, which would smooth peaks and dips, are left out.", "A reflectance is a flat surface's at normal incidence, and the colour is that of its mirror reflection in daylight. They and ε are means over polarisations. The film is free-standing and has that mean ε, and the sunlight is AM1.5G. The sphere is far smaller than the wavelength, and a value for a range is a mean over photon energy.", "r²SCAN puts the filled d bands of Au too high, so any transitions from them begin too low, in a true metal by some tenths of an eV.", "The lowest plasmon is taken as the first energy at which ε₁ rises through zero with an ε₂ under 2, or under 5 if that zero is sharp. The strongest peak of energy loss can lie far higher. Over 8 eV ε₁ often grazes zero, so the plasmon can be many eV wide, and another zero could have counted. Its energy hasn't been tested against measurement.", "The remaining notes are on the crystal's structure and ground state.", "r²SCAN puts grey tin, the reference for Sn, about 0.1 eV per atom too far below white tin, the metal (against the real difference in Mehl et al., arXiv:2010.07168). So a metal's formation energy can be about 0.1 eV too high for each Sn atom, as our fit to measured intermetallics also finds, with a wide scatter. That changes its energy above the hull only where elemental Sn is a competing phase."], "structure": {"cell": {"a": 4.839, "b": 20.96, "c": 7.508}, "sites": [["Sr", "4c", 0, 0.0573, 0.25], ["Sr", "4c", 0, 0.8374, 0.25], ["Au", "8f", 0, 0.3115, 0.5585], ["Sn", "4c", 0, 0.2266, 0.25], ["Sn", "8f", 0, 0.4364, 0.064]], "relaxed_in": "r²SCAN", "starting_structure": "a calculated one from the Alexandria database"}, "values": {"unscreened_plasma_energy_of_free_electrons_eV": 3.53, "least_unscreened_plasma_energy_over_polarisations_eV": 2.76, "polarisation_of_plasmon_and_onset": "along a", "lowest_plasmon_eV": 11.62, "interband_onset_eV": null, "reflectance_percent": {"450 nm": 53, "550 nm": 54, "633 nm": 50, "650 nm": 49}, "permittivity_at_633_nm": {"ε1": 3.4, "ε2": 21}, "interband_ε2": {"0.5 eV": 25, "0.75 eV": 23, "1 eV": 19, "1.25 eV": 16, "1.5 eV": 20, "2 eV": 21, "3 eV": 12, "5 eV": 5.7}, "colour_CIELAB": {"L*": 78, "a*": -3, "b*": 0, "C*": 3}, "sunlight_absorbed_by_an_opaque_piece_percent": 47, "daylight_through_a_10_nm_film_percent": 23, "width_of_hyperbolic_range_eV": 0.0, "absorption_of_a_small_sphere_in_water_um2_per_um3": {"400 to 700 nm": 15, "700 to 1350 nm": 7.4}, "mean_interband_ε2_from_800_to_2500_nm": 20}, "ground_state": {"method": "r²SCAN", "program": "dft", "energy_above_hull_meV_per_atom": 76, "magnetic_order": "none"}, "notes_on_the_results": {"notes": ["The free electrons' plasma energy is 3.53 eV (4.3 along a, 3.4 along b and 2.8 along c). The plasmon is given for light polarised along a, where the crystal conducts best. That polarisation's ε₁ first rises through zero at 1.38 eV, but with an ε₂ of 6.6 that is too damped to count as a plasmon. The lowest zero that is sharp, or has little loss, is the plasmon at 11.62 eV.", "Up to 8 eV, the mean ε₂ of the transitions between bands has a local peak of 21 at 1.7 eV. For light polarised along a, the ε₂ of the transitions between bands is already over 1 at 0.3 eV, the lowest energy that is looked at, so no onset is given. A clear window, in which it stays under 1 just above the plasmon, is looked for only where the plasmon lies under 5 eV.", "At 633 nm, by axis, ε is 8.8 + 7.0i along a, −3.9 + 28i along b and 5.4 + 29i along c. Depending on the polarisation, it reflects 32% along a, 61% along b and 57% along c, a contrast of 30 points by the unrounded values.", "Between 0.5 and 5 eV, a small sphere of it in water absorbs with its most prominent peak at 1.24 eV, where its cross-section for each volume is 10 μm² per μm³ and ε is −3.1 + 6.4i for the polarisation that absorbs most. By 5 eV that cross-section has risen further, to 88. The sphere's plasmon needs ε₁ near −3.5 and a small ε₂.", "From 1.69 eV to 2.81 eV, ε₁ is negative for one polarisation and positive for another, and that is the widest of several such stretches. But to count as hyperbolic it has to be larger in size than ε₂ in both, and no such range is 0.05 eV wide. Within that stretch it comes nearest at 2.36 eV, where ε is 10 + 16i along a, −9.6 + 15i along b and 0.05 + 22i along c."]}, "run_times": {"this_property": ["r²SCAN single point with independent-particle optics (14 atoms, 162 k-points, 226 bands, k·p interpolation between the k-points): 4.3 min on 4 vCPUs (Intel Xeon)."]}}